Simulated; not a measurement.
{"formula": "Ir5Ge7", "space_group": "I4mm", "property": "relaxed structure and formation energy", "method": {"name": "r²SCAN", "program": "our DFT code", "known_error": "On alloys and other crystals with few anions or none in our tests, it missed measured formation enthalpies by 0.05 eV per atom and volumes by 1.5% on average. Its competing phases and elements may have used any of our builds. Put on one zero, their energies agreed within 0.13 meV per atom in nine of ten, but about one magnetic run in fifty ended in another state."}, "notes": ["A learned potential took the relaxation's first steps, and DFT finished it. No distortion of lower symmetry was looked for, except any that an order of spins or orbitals brings, so the crystal may be unstable against one.", "The values with spin–orbit coupling rest on a further run, with no atom moved. All the others leave it out. In our tests on six compounds, our DFT code and VASP differed by 0.01 eV per atom on average in the coupling's effect on the formation energy.", "The hull is built from a list of measured and predicted phases of these elements, in the same method. Most of those were relaxed by a learned potential and then loosely by DFT, which in a few left the potential's cell as it was.", "In our tests the cohesive energies of 22 transition metals missed by 0.4 eV per atom on average, and a compound carries its elements' errors in proportion.", "The states at the Fermi level are averaged over about 0.1 eV.", "A label such as Ir1 counts that element's sites, in the structure's order.", "The formation energy is relative to fcc Ir and diamond Ge.", "Our list of phases has no other structure of this formula, so none was compared."], "structure": {"cell": {"a": 8.027, "c": 6.138}, "sites": [["Ir", "2a", 0, 0, 0], ["Ir", "8d", 0.2504, 0, 0.343], ["Ge", "2a", 0, 0, 0.6102], ["Ge", "4b", 0, 0.5, 0.0976], ["Ge", "8c", 0.2145, 0.2145, 0.0071]], "relaxed_in": "r²SCAN", "before_relaxation": {"source": "a calculated one from the Alexandria database", "space_group": "I4mm", "cell": {"a": 8.115, "c": 6.186}, "sites": [["Ir", "2a", 0, 0, 0], ["Ir", "8d", 0.2496, 0, 0.3419], ["Ge", "2a", 0, 0, 0.6097], ["Ge", "4b", 0, 0.5, 0.0965], ["Ge", "8c", 0.2146, 0.2146, 0.006]]}}, "values": {"formation_energy_eV_per_atom": -0.266, "energy_above_hull_meV_per_atom": 67, "cohesive_energy_eV_per_atom": 5.5, "band_gap_eV": 0.0, "states_at_fermi_level_per_eV_per_atom": 0.44, "unenhanced_sommerfeld_coefficient_mJ_per_K2_per_mol_of_atoms": 1.05, "density_g_per_cm3": 12.34, "volume_Å3_per_atom": 16.48, "magnetic_order": "none", "formation_energy_with_spin_orbit_eV_per_atom": -0.249, "band_gap_with_spin_orbit_eV": 0.0, "states_at_fermi_level_with_spin_orbit_per_eV_per_atom": 0.44, "dimensions_of_bonding": 3, "is_polar": true, "nearest_neighbours_Å": {"Ir–Ge": 2.39}, "neighbours": {"Ir1": "5 Ge (1 at 2.39 and 4 at 2.44 Å) and 4 Ir at 2.91 Å", "Ir2": "7 Ge at 2.51 to 2.70 Å and 3 Ir (2 at 2.84 and 1 at 2.91 Å)", "Ge1": "5 Ir (1 at 2.39 and 4 at 2.59 Å)", "Ge2": "4 Ir (2 at 2.51 and 2 at 2.54 Å) and 4 Ge at 2.92 Å", "Ge3": "5 Ir (1 at 2.44, 2 at 2.52 and 2 at 2.70 Å) and 2 Ge at 2.92 Å"}, "lowest_mixture_of_other_formulas": [{"formula": "Ir4Ge5", "space_group": "P-4c2", "share_of_atoms": 0.938, "formation_energy_eV_per_atom": -0.355, "structure_is_from": "the Materials Project"}, {"formula": "Ge", "share_of_atoms": 0.062}], "energy_above_that_mixture_meV_per_atom": 67}, "notes_on_the_results": {"notes": ["The relaxed crystal is itself among the listed phases, one built by analogy with a form of Ir₅Sn₇.", "No lower state came from starting with parallel spins."]}, "run_times": {"relaxation_and_ground_state": ["The learned potential PET-MAD, first guess at the structure, which DFT may not use (12 atoms): 20 s on 4 vCPUs (Intel Xeon).", "Our DFT code, r²SCAN single point, 5 runs (12 atoms): from 8 s (192 k-points, light settings) to 51 s (8×8×8 k-mesh) on 4 vCPUs, summing to 2.4 min.", "Our DFT code, r²SCAN relaxation (12 atoms, 192 k-points, 6 steps): 32 s on 4 vCPUs (Intel Xeon 6975P-C).", "Our DFT code, r²SCAN single point with band energies (12 atoms, 256 k-points, bands at 146 k-points): 72 s on 4 vCPUs (Intel Xeon 6975P-C).", "Our DFT code, r²SCAN single point with density of states (12 atoms, 5×5×5 k-mesh, 10×10×10 k-mesh for the density of states): 46 s on 4 vCPUs (Intel Xeon Platinum 8488C).", "Our DFT code, r²SCAN+SOC single point with density of states (12 atoms, 5×5×5 k-mesh, 10×10×10 k-mesh for the density of states): 2.2 min on 4 vCPUs (Intel Xeon 6975P-C).", "Together these used 30 vCPU-minutes."]}}